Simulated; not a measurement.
{"formula": "Eu2RhIr3", "space_group": "R-3m", "property": "band gap", "method": {"name": "HSE06, without phonons or spin–orbit coupling", "program": "dft", "known_error": "In our tests HSE06 closed several narrow gaps, of up to 0.3 eV, and an optical one of 0.75 eV. A zero can also be false where the real crystal has a lower symmetry."}, "notes": ["The remaining notes are on the crystal's structure and ground state.", "r²SCAN puts Eu's filled 4f levels too high, which narrows the gap of a compound of divalent Eu or closes it, and its volume can be 5% too small. It also binds trivalent Eu too weakly, by about 0.6 eV for each Eu atom beyond its usual error, in our test against measurement.", "r²SCAN can give a metal moments that are too large, or that the real one lacks, and can choose the wrong order."], "values": {"band_gap_eV": 0.0}, "structure": {"cell": {"a": 5.352, "c": 13.321}, "sites": [["Eu", "6c", 0, 0, 0.3755], ["Rh", "3a", 0, 0, 0], ["Ir", "9d", 0.5, 0, 0.5]], "relaxed_in": "r²SCAN", "starting_structure": "a guess, made by putting other elements into another crystal's structure, and relaxing or resizing it with learned potentials"}, "ground_state": {"method": "r²SCAN", "program": "dft", "energy_above_hull_meV_per_atom": 0, "band_gap_eV": 0.0, "band_gap_with_spin_orbit_eV": 0.0, "magnetic_order": "ferromagnetic"}, "notes_on_the_results": {"notes": ["Neither spin has a gap at the Fermi level in HSE06."]}, "run_times": {"this_property": ["HSE06 single point with band energies, 2 runs (6 atoms, 5×5×5 k-mesh, bands at 10 k-points, spin-polarised): 59 to 67 s each on 16 vCPUs (Intel Xeon).", "PBEsol+U single point, 2 runs (6 atoms, 3×3×3 k-mesh, spin-polarised): 4 to 6 s each on 4 vCPUs (Intel Xeon).", "PBEsol+U search for the lowest filling of the orbitals (6 atoms, 3×3×3 k-mesh, spin-polarised, light settings): 9 s on 4 vCPUs (Intel Xeon).", "Together these used 35 vCPU-minutes."]}}